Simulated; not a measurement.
{"material": "amorphous Sc₂O₃ on InGaAs₂", "family": "amorphous insulators on silicon, germanium and other cubic channels", "design": {"channel": "InGaAs2", "host": "Sc", "guest": null, "share": 0.5, "nitrogen": 0}, "what": "one periodic stack of amorphous Sc₂O₃ and InGaAs₂(001), with two interfaces", "formula": "Ga24In24Sc58As40O99", "method": "A stack is periodic, with two abrupt interfaces on InGaAs₂(001), and has no native oxide, interlayer, hydrogen or fixed charge. Both of the channel's faces end in Ga and In. The insulator has just enough extra anions to take the electrons of the faces' cut bonds. The channel is an unstrained, ordered cell of eight atoms, and not a random alloy. The insulator was melted and quenched between the faces by the learned potential PET-MAD, with every mass set to 25 u, under restraints that keep the channel whole, its back bonds free of anions, the anions apart and the film unpolarised. Then r²SCAN relaxed it for up to about eight steps at one k-point, with the channel's inner planes held, and lined up the two sides by the potentials at their atoms. The insulator's edges are medians over 6 cells of the glass alone, which PET-MAD quenched and r²SCAN relaxed. They are from PBE0 with 1/ε∞ of exact exchange, in one snapshot of PET-MAD's zero-point and 300 K vibrations. The channel's edges are HSE06's at r²SCAN's lattice, with the valence edge raised as spin–orbit coupling raises r²SCAN's. The code is our DFT code, but for the channel's lattice and spin–orbit shift and the glass's ε∞, which are VASP's.", "check_against_measurements": {"summary": "This method failed its check, against internal photoemission from one group on 12 channels and photoemission from seven groups on silicon. Between channels, a change in the insulator's conduction edge over the channel's valence edge was 0.68 eV off (root mean square), where 0.5 was allowed and predicting no change gives 0.70. A change of insulator was 0.69 eV off for electrons, against 0.64, and 0.87 for holes, against 0.92. Without silica, both were about twice as far off as predicting no change. Against internal photoemission, the conduction edges of insulators other than silica lay 0.5 eV too low on silicon, on average, and 0.5 eV too high on germanium. Barriers for holes were 0.7 eV too high on average, and Al₂O₃'s and HfO₂'s on silicon 0.9 to 2.3 eV too high. Nine of the alloy channels weren't compared, SiGe among them. The channel's gap, which the barrier for electrons subtracts, is unchecked, as are the density, the permittivity and the bonds.", "properties": {}}, "caveats": ["The potential feels no long-range field, and it sets where the ions near the interface end up, and so the interface's dipole. Melting eight pairs again in r²SCAN moved their mean barriers by up to 0.7 eV, and the standard errors leave that out.", "A stack has a gap if r²SCAN gives it over 0.3 eV at its one k-point. The others are averaged in, and the mean is unsound if they are the majority.", "By our own rule, a cell is partly crystallised if its cations' strongest Bragg peak is over half a perfect crystal's. Glassy ones have 0.15 to 0.4 of it, and some lie between.", "The hybrid's gaps of these glasses can miss those of real films by about 2 eV either way. Silica's is 9.9 eV against a measured 8.9 (Afanas'ev and Stesmans, 2000)."], "this_stack": {"electron_barrier_ev": 2.357, "hole_barrier_ev": 2.9, "r2scan_gap_at_one_k_point_ev": 1.171}, "mean_of_all_stacks": {"electron_barrier_ev": 2.674, "hole_barrier_ev": 2.582, "percent_with_a_gap": 100.0}, "partly_crystallised": false, "strongest_bragg_peak_of_the_cations": 0.202, "mean_atom_of_the_channel_faces": {"bonds_to_insulator_anions": 2.25, "bonds_to_insulator_cations": 0.25, "bonds_along_the_face": 0.0, "share_with_under_four_bonds": 0.062}, "largest_force_left_ev_angstrom": 0.123, "quench_ps": 13.8, "structure_from_learned_potential": {"lattice_angstrom": [[11.782, 0.0, 0.0], [0.0, 11.782, 0.0], [0.0, 0.0, 32.099]], "sites_fractional": [["Ga", 0.0009, 0.0781, 0.466], ["In", 0.2444, 0.2709, 0.4485], ["Ga", 0.9877, 0.5909, 0.485], ["In", 0.224, 0.7408, 0.4526], ["Ga", 0.4918, 0.0188, 0.4727], ["In", 0.7636, 0.2671, 0.4589], ["Ga", 0.4892, 0.4759, 0.4501], ["In", 0.7828, 0.7972, 0.471], ["As", 0.092, 0.3918, 0.4123], ["As", 0.3937, 0.1329, 0.4157], ["As", 0.1018, 0.8871, 0.414], ["As", 0.3874, 0.6305, 0.4131], ["As", 0.6168, 0.3658, 0.4083], ["As", 0.8789, 0.1324, 0.4098], ["As", 0.6107, 0.8841, 0.4245], ["As", 0.8834, 0.642, 0.4199], ["Ga", 0.0065, 0.2562, 0.3653], ["In", 0.2534, 0.0014, 0.3699], ["Ga", 0.0038, 0.7522, 0.3679], ["In", 0.2466, 0.4984, 0.368], ["Ga", 0.5, 0.2462, 0.3649], ["In", 0.7413, 0.9926, 0.3689], ["Ga", 0.5035, 0.7564, 0.3691], ["In", 0.7551, 0.5057, 0.3691], ["As", 0.1151, 0.125, 0.3212], ["As", 0.385, 0.375, 0.3212], ["As", 0.1151, 0.625, 0.3212], ["As", 0.385, 0.875, 0.3212], ["As", 0.6151, 0.125, 0.3212], ["As", 0.885, 0.375, 0.3212], ["As", 0.6151, 0.625, 0.3212], ["As", 0.885, 0.875, 0.3212], ["Ga", 0.0, 0.0, 0.2753], ["In", 0.25, 0.25, 0.2753], ["Ga", 0.0, 0.5, 0.2753], ["In", 0.25, 0.75, 0.2753], ["Ga", 0.5, 0.0, 0.2753], ["In", 0.75, 0.25, 0.2753], ["Ga", 0.5, 0.5, 0.2753], ["In", 0.75, 0.75, 0.2753], ["As", 0.1151, 0.375, 0.2294], ["As", 0.385, 0.125, 0.2294], ["As", 0.1151, 0.875, 0.2294], ["As", 0.385, 0.625, 0.2294], ["As", 0.6151, 0.375, 0.2294], ["As", 0.885, 0.125, 0.2294], ["As", 0.6151, 0.875, 0.2294], ["As", 0.885, 0.625, 0.2294], ["Ga", 0.0, 0.25, 0.1835], ["In", 0.25, 0.0, 0.1835], ["Ga", 0.0, 0.75, 0.1835], ["In", 0.25, 0.5, 0.1835], ["Ga", 0.5, 0.25, 0.1835], ["In", 0.75, 0.0, 0.1835], ["Ga", 0.5, 0.75, 0.1835], ["In", 0.75, 0.5, 0.1835], ["As", 0.1151, 0.125, 0.1376], ["As", 0.385, 0.375, 0.1376], ["As", 0.1151, 0.625, 0.1376], ["As", 0.385, 0.875, 0.1376], ["As", 0.6151, 0.125, 0.1376], ["As", 0.885, 0.375, 0.1376], ["As", 0.6151, 0.625, 0.1376], ["As", 0.885, 0.875, 0.1376], ["Ga", 0.0, 0.0026, 0.094], ["In", 0.2536, 0.2515, 0.0871], ["Ga", 0.0042, 0.4943, 0.0918], ["In", 0.2458, 0.7557, 0.093], ["Ga", 0.4954, 0.0104, 0.0893], ["In", 0.7494, 0.2483, 0.0889], ["Ga", 0.5026, 0.4969, 0.0926], ["In", 0.7545, 0.7447, 0.0924], ["As", 0.1231, 0.3885, 0.0421], ["As", 0.3894, 0.1312, 0.035], ["As", 0.1146, 0.8855, 0.0469], ["As", 0.3835, 0.6264, 0.0518], ["As", 0.6184, 0.3822, 0.0425], ["As", 0.8947, 0.1213, 0.0437], ["As", 0.6211, 0.8806, 0.0465], ["As", 0.8895, 0.6166, 0.0469], ["Ga", 0.0145, 0.2528, 0.9988], ["In", 0.2223, 0.0208, 0.9948], ["Ga", 0.0127, 0.7411, 0.0054], ["In", 0.2542, 0.5327, 0.9955], ["Ga", 0.4837, 0.2988, 0.992], ["In", 0.8092, 0.9392, 0.0094], ["Ga", 0.5089, 0.7403, 0.0101], ["In", 0.7393, 0.5217, 0.996], ["O", 0.187, 0.0843, 0.5598], ["O", 0.7204, 0.6303, 0.5471], ["O", 0.3744, 0.2767, 0.576], ["O", 0.0228, 0.9709, 0.5102], ["Sc", 0.5036, 0.9071, 0.6288], ["Sc", 0.1277, 0.3974, 0.8563], ["Sc", 0.3913, 0.4107, 0.9177], ["O", 0.0973, 0.9345, 0.7393], ["Sc", 0.1684, 0.9192, 0.8653], ["Sc", 0.5362, 0.2624, 0.5557], ["O", 0.0337, 0.6893, 0.5907], ["Sc", 0.4504, 0.6298, 0.7654], ["O", 0.6281, 0.4323, 0.823], ["O", 0.0227, 0.5101, 0.8832], ["O", 0.0447, 0.9913, 0.8244], ["Sc", 0.576, 0.1427, 0.7135], ["O", 0.5377, 0.5039, 0.8946], ["O", 0.5455, 0.3097, 0.9387], ["Sc", 0.3041, 0.6249, 0.8654], ["O", 0.8311, 0.7748, 0.6046], ["O", 0.8002, 0.3661, 0.8715], ["O", 0.365, 0.626, 0.5328], ["Sc", 0.9948, 0.0887, 0.5604], ["Sc", 0.8216, 0.712, 0.9237], ["O", 0.1976, 0.8215, 0.5229], ["Sc", 0.6557, 0.4072, 0.626], ["O", 0.9062, 0.6815, 0.6774], ["Sc", 0.5373, 0.6303, 0.6677], ["O", 0.8341, 0.8331, 0.7613], ["O", 0.6227, 0.2222, 0.7677], ["Sc", 0.8761, 0.6131, 0.572], ["O", 0.3029, 0.0468, 0.7488], ["O", 0.4534, 0.4565, 0.7631], ["O", 0.2063, 0.7544, 0.8848], ["O", 0.0654, 0.2912, 0.8991], ["Sc", 0.9102, 0.3142, 0.6179], ["O", 0.0234, 0.4422, 0.6343], ["O", 0.6525, 0.9705, 0.5962], ["O", 0.3669, 0.4066, 0.4766], ["O", 0.7405, 0.1291, 0.6907], ["Sc", 0.2593, 0.4974, 0.5116], ["O", 0.8508, 0.4061, 0.487], ["Sc", 0.9958, 0.87, 0.7821], ["O", 0.4499, 0.718, 0.8673], ["Sc", 0.3743, 0.4226, 0.7085], ["O", 0.3699, 0.9374, 0.4951], ["O", 0.9348, 0.1764, 0.5068], ["O", 0.4018, 0.5998, 0.7062], ["O", 0.699, 0.903, 0.6797], ["O", 0.9192, 0.9577, 0.6707], ["O", 0.3622, 0.8993, 0.5929], ["O", 0.908, 0.3263, 0.9696], ["Sc", 0.8627, 0.2519, 0.7129], ["O", 0.7061, 0.5681, 0.6556], ["O", 0.5941, 0.6832, 0.7984], ["Sc", 0.5133, 0.6661, 0.9265], ["O", 0.3622, 0.2204, 0.8105], ["O", 0.5613, 0.227, 0.8507], ["Sc", 0.3647, 0.4223, 0.6131], ["Sc", 0.9368, 0.139, 0.8063], ["O", 0.684, 0.2735, 0.5189], ["O", 0.8906, 0.2973, 0.7798], ["O", 0.1664, 0.327, 0.5074], ["O", 0.7558, 0.9136, 0.5218], ["O", 0.6072, 0.6427, 0.9808], ["O", 0.667, 0.7083, 0.8981], ["Sc", 0.3734, 0.8076, 0.5392], ["Sc", 0.1259, 0.5476, 0.6027], ["O", 0.0326, 0.2622, 0.5744], ["O", 0.1969, 0.4502, 0.7293], ["Sc", 0.9933, 0.8064, 0.6407], ["O", 0.1516, 0.2148, 0.7259], ["O", 0.3316, 0.2437, 0.9081], ["O", 0.3386, 0.5936, 0.9331], ["Sc", 0.9176, 0.4048, 0.9159], ["Sc", 0.6879, 0.8042, 0.568], ["O", 0.2769, 0.8916, 0.8181], ["O", 0.4346, 0.7976, 0.672], ["O", 0.1019, 0.2459, 0.8128], ["Sc", 0.6339, 0.3512, 0.8847], ["O", 0.0719, 0.4885, 0.8032], ["Sc", 0.6345, 0.093, 0.8111], ["Sc", 0.41, 0.1467, 0.8636], ["Sc", 0.5053, 0.3205, 0.7933], ["Sc", 0.749, 0.7415, 0.6603], ["O", 0.2127, 0.9405, 0.935], ["O", 0.5928, 0.5222, 0.4899], ["O", 0.1969, 0.0647, 0.66], ["O", 0.1215, 0.1568, 0.9726], ["O", 0.7928, 0.0783, 0.822], ["O", 0.921, 0.7186, 0.5142], ["Sc", 0.9718, 0.6305, 0.8431], ["O", 0.4328, 0.821, 0.7631], ["O", 0.4874, 0.02, 0.68], ["O", 0.8416, 0.1108, 0.5887], ["Sc", 0.05, 0.0606, 0.6981], ["Sc", 0.5366, 0.6029, 0.5391], ["Sc", 0.2237, 0.1297, 0.7984], ["O", 0.9942, 0.5102, 0.537], ["O", 0.7864, 0.5239, 0.7466], ["Sc", 0.856, 0.5144, 0.6901], ["Sc", 0.4439, 0.8508, 0.826], ["O", 0.2279, 0.4433, 0.571], ["O", 0.9213, 0.092, 0.7442], ["Sc", 0.7066, 0.0652, 0.5463], ["O", 0.2153, 0.7288, 0.7285], ["O", 0.7935, 0.3561, 0.6658], ["Sc", 0.305, 0.149, 0.6998], ["O", 0.8266, 0.5461, 0.9405], ["Sc", 0.742, 0.6802, 0.7658], ["O", 0.9737, 0.3973, 0.7147], ["Sc", 0.2055, 0.9581, 0.6132], ["Sc", 0.2597, 0.8809, 0.7555], ["Sc", 0.0669, 0.3553, 0.7656], ["O", 0.1459, 0.6008, 0.4815], ["O", 0.8078, 0.4324, 0.5837], ["O", 0.4373, 0.2523, 0.7155], ["O", 0.4265, 0.7872, 0.9633], ["O", 0.5536, 0.0921, 0.5189], ["Sc", 0.7775, 0.0286, 0.6402], ["O", 0.8876, 0.8116, 0.9751], ["Sc", 0.2081, 0.9957, 0.5055], ["Sc", 0.1153, 0.3475, 0.6798], ["O", 0.3089, 0.6259, 0.8014], ["Sc", 0.7208, 0.4409, 0.5272], ["O", 0.0372, 0.9312, 0.5921], ["O", 0.558, 0.4455, 0.5699], ["O", 0.9799, 0.2129, 0.6665], ["O", 0.5972, 0.7501, 0.6219], ["Sc", 0.2106, 0.2603, 0.5626], ["O", 0.2375, 0.0811, 0.8623], ["O", 0.1436, 0.6841, 0.9796], ["O", 0.5027, 0.0022, 0.8413], ["Sc", 0.1785, 0.1781, 0.9129], ["O", 0.4952, 0.4572, 0.6538], ["O", 0.6261, 0.7121, 0.7154], ["O", 0.1559, 0.1116, 0.4655], ["O", 0.6215, 0.2452, 0.6057], ["Sc", 0.1701, 0.6037, 0.7673], ["O", 0.8035, 0.5946, 0.8245], ["O", 0.2813, 0.454, 0.8695], ["Sc", 0.2583, 0.7708, 0.9434], ["Sc", 0.7908, 0.4255, 0.8056], ["O", 0.6257, 0.9998, 0.7529], ["O", 0.3598, 0.3925, 0.9789], ["Sc", 0.2835, 0.7121, 0.6731], ["O", 0.1645, 0.8194, 0.6475], ["O", 0.927, 0.7479, 0.8812], ["Sc", 0.5407, 0.8755, 0.7179], ["Sc", 0.037, 0.8194, 0.5435], ["O", 0.2772, 0.3346, 0.6574], ["O", 0.538, 0.7765, 0.5383], ["Sc", 0.633, 0.6026, 0.8504], ["Sc", 0.9922, 0.3404, 0.5167], ["O", 0.2676, 0.5765, 0.6345], ["Sc", 0.7902, 0.9759, 0.7291], ["O", 0.0578, 0.7204, 0.7977]]}, "structure_after_r2scan": {"lattice_angstrom": [[11.782, 0.0, 0.0], [0.0, 11.782, 0.0], [0.0, 0.0, 32.099]], "sites_fractional": [["Ga", 0.9938, 0.0704, 0.4668], ["In", 0.2383, 0.2599, 0.4482], ["Ga", 0.9698, 0.5601, 0.4855], ["In", 0.2053, 0.7213, 0.4532], ["Ga", 0.489, 0.01, 0.4731], ["In", 0.7677, 0.2779, 0.4539], ["Ga", 0.4826, 0.4744, 0.4504], ["In", 0.7772, 0.7909, 0.4738], ["As", 0.0925, 0.3867, 0.4115], ["As", 0.3935, 0.1289, 0.416], ["As", 0.0993, 0.879, 0.4133], ["As", 0.3802, 0.6291, 0.4141], ["As", 0.614, 0.3718, 0.4062], ["As", 0.88, 0.1331, 0.4093], ["As", 0.608, 0.8776, 0.425], ["As", 0.8803, 0.6445, 0.4194], ["Ga", 0.0067, 0.2546, 0.3647], ["In", 0.2513, 0.9978, 0.3708], ["Ga", 0.0002, 0.7493, 0.3672], ["In", 0.2448, 0.496, 0.368], ["Ga", 0.4988, 0.2451, 0.3652], ["In", 0.7393, 0.991, 0.3703], ["Ga", 0.5004, 0.7539, 0.3697], ["In", 0.7561, 0.5102, 0.369], ["As", 0.1151, 0.125, 0.3212], ["As", 0.385, 0.375, 0.3212], ["As", 0.1151, 0.625, 0.3212], ["As", 0.385, 0.875, 0.3212], ["As", 0.6151, 0.125, 0.3212], ["As", 0.885, 0.375, 0.3212], ["As", 0.6151, 0.625, 0.3212], ["As", 0.885, 0.875, 0.3212], ["Ga", 0.0, 0.0, 0.2753], ["In", 0.25, 0.25, 0.2753], ["Ga", 0.0, 0.5, 0.2753], ["In", 0.25, 0.75, 0.2753], ["Ga", 0.5, 0.0, 0.2753], ["In", 0.75, 0.25, 0.2753], ["Ga", 0.5, 0.5, 0.2753], ["In", 0.75, 0.75, 0.2753], ["As", 0.1151, 0.375, 0.2294], ["As", 0.385, 0.125, 0.2294], ["As", 0.1151, 0.875, 0.2294], ["As", 0.385, 0.625, 0.2294], ["As", 0.6151, 0.375, 0.2294], ["As", 0.885, 0.125, 0.2294], ["As", 0.6151, 0.875, 0.2294], ["As", 0.885, 0.625, 0.2294], ["Ga", 0.0, 0.25, 0.1835], ["In", 0.25, 0.0, 0.1835], ["Ga", 0.0, 0.75, 0.1835], ["In", 0.25, 0.5, 0.1835], ["Ga", 0.5, 0.25, 0.1835], ["In", 0.75, 0.0, 0.1835], ["Ga", 0.5, 0.75, 0.1835], ["In", 0.75, 0.5, 0.1835], ["As", 0.1151, 0.125, 0.1376], ["As", 0.385, 0.375, 0.1376], ["As", 0.1151, 0.625, 0.1376], ["As", 0.385, 0.875, 0.1376], ["As", 0.6151, 0.125, 0.1376], ["As", 0.885, 0.375, 0.1376], ["As", 0.6151, 0.625, 0.1376], ["As", 0.885, 0.875, 0.1376], ["Ga", 0.0, 0.0007, 0.0943], ["In", 0.2538, 0.2506, 0.0875], ["Ga", 0.0041, 0.4941, 0.0918], ["In", 0.248, 0.7525, 0.0929], ["Ga", 0.4976, 0.0069, 0.0896], ["In", 0.7492, 0.2474, 0.0892], ["Ga", 0.5026, 0.4961, 0.0922], ["In", 0.7535, 0.7452, 0.092], ["As", 0.122, 0.3861, 0.0424], ["As", 0.3875, 0.125, 0.0363], ["As", 0.1098, 0.878, 0.0478], ["As", 0.383, 0.6228, 0.0506], ["As", 0.615, 0.3771, 0.0423], ["As", 0.8917, 0.1166, 0.0447], ["As", 0.6208, 0.8784, 0.0447], ["As", 0.8862, 0.6134, 0.0466], ["Ga", 0.012, 0.2458, 0.0011], ["In", 0.218, 0.0145, 0.9978], ["Ga", 0.0093, 0.7359, 0.0044], ["In", 0.253, 0.527, 0.9946], ["Ga", 0.479, 0.2882, 0.9929], ["In", 0.8097, 0.9358, 0.0074], ["Ga", 0.5096, 0.7358, 0.0084], ["In", 0.737, 0.5144, 0.9962], ["O", 0.18, 0.0644, 0.5586], ["O", 0.7132, 0.6184, 0.5492], ["O", 0.3723, 0.2626, 0.5742], ["O", 0.0135, 0.9554, 0.509], ["Sc", 0.4921, 0.8802, 0.6275], ["Sc", 0.1203, 0.3738, 0.8567], ["Sc", 0.3836, 0.3923, 0.9182], ["O", 0.0872, 0.9101, 0.7391], ["Sc", 0.1561, 0.9038, 0.8632], ["Sc", 0.5282, 0.2545, 0.546], ["O", 0.0274, 0.6728, 0.5912], ["Sc", 0.4362, 0.6074, 0.7652], ["O", 0.618, 0.408, 0.8236], ["O", 0.0171, 0.4881, 0.8834], ["O", 0.028, 0.967, 0.8248], ["Sc", 0.5581, 0.1169, 0.7144], ["O", 0.529, 0.4851, 0.8947], ["O", 0.5381, 0.2919, 0.9394], ["Sc", 0.2952, 0.608, 0.867], ["O", 0.8256, 0.7565, 0.6067], ["O", 0.7911, 0.3433, 0.8723], ["O", 0.3575, 0.6123, 0.5324], ["Sc", 0.9883, 0.0691, 0.5609], ["Sc", 0.8129, 0.6976, 0.9234], ["O", 0.1899, 0.8036, 0.5193], ["Sc", 0.6512, 0.3877, 0.6217], ["O", 0.8982, 0.656, 0.678], ["Sc", 0.5313, 0.6057, 0.6664], ["O", 0.8238, 0.8081, 0.7632], ["O", 0.604, 0.1975, 0.769], ["Sc", 0.8686, 0.597, 0.5742], ["O", 0.2921, 0.0299, 0.7457], ["O", 0.4347, 0.4325, 0.7646], ["O", 0.2076, 0.7484, 0.885], ["O", 0.0569, 0.2671, 0.8989], ["Sc", 0.8949, 0.2813, 0.6168], ["O", 0.0037, 0.4227, 0.6356], ["O", 0.6477, 0.9511, 0.6013], ["O", 0.3652, 0.3967, 0.4775], ["O", 0.7282, 0.1055, 0.6952], ["Sc", 0.2518, 0.4826, 0.5122], ["O", 0.864, 0.4184, 0.4871], ["Sc", 0.9858, 0.8432, 0.7818], ["O", 0.4435, 0.6978, 0.8656], ["Sc", 0.3601, 0.4008, 0.7096], ["O", 0.3652, 0.9303, 0.4951], ["O", 0.9307, 0.1665, 0.5087], ["O", 0.3956, 0.5722, 0.7053], ["O", 0.7037, 0.8791, 0.6864], ["O", 0.9242, 0.9376, 0.6671], ["O", 0.3509, 0.8784, 0.5918], ["O", 0.9057, 0.3163, 0.9708], ["Sc", 0.8517, 0.229, 0.7127], ["O", 0.7008, 0.5427, 0.6527], ["O", 0.5841, 0.6517, 0.7959], ["Sc", 0.5082, 0.6513, 0.9256], ["O", 0.3531, 0.1984, 0.8113], ["O", 0.5516, 0.2032, 0.8524], ["Sc", 0.3485, 0.4, 0.6146], ["Sc", 0.9282, 0.1143, 0.8039], ["O", 0.6729, 0.284, 0.5084], ["O", 0.878, 0.2717, 0.7803], ["O", 0.1604, 0.31, 0.5076], ["O", 0.7511, 0.9, 0.5255], ["O", 0.6071, 0.6369, 0.9796], ["O", 0.6606, 0.6886, 0.896], ["Sc", 0.3658, 0.7948, 0.5371], ["Sc", 0.1066, 0.5209, 0.6003], ["O", 0.0312, 0.2424, 0.5767], ["O", 0.1865, 0.4289, 0.7295], ["Sc", 0.9879, 0.7857, 0.6407], ["O", 0.1391, 0.1976, 0.7248], ["O", 0.3217, 0.2247, 0.909], ["O", 0.3334, 0.5814, 0.9331], ["Sc", 0.9103, 0.3865, 0.9159], ["Sc", 0.6856, 0.7916, 0.5694], ["O", 0.2594, 0.8807, 0.8138], ["O", 0.4249, 0.7694, 0.671], ["O", 0.0909, 0.2169, 0.8114], ["Sc", 0.6255, 0.3313, 0.8853], ["O", 0.0643, 0.4627, 0.8037], ["Sc", 0.615, 0.0689, 0.811], ["Sc", 0.3987, 0.1254, 0.8652], ["Sc", 0.4935, 0.3002, 0.7955], ["Sc", 0.7426, 0.7195, 0.662], ["O", 0.2065, 0.9373, 0.9373], ["O", 0.5868, 0.5274, 0.4888], ["O", 0.186, 0.0457, 0.6586], ["O", 0.1176, 0.1488, 0.9753], ["O", 0.7779, 0.0364, 0.8064], ["O", 0.9115, 0.6922, 0.5157], ["Sc", 0.9603, 0.6047, 0.8426], ["O", 0.4225, 0.7976, 0.7624], ["O", 0.4875, 0.9887, 0.6786], ["O", 0.84, 0.0977, 0.5936], ["Sc", 0.0412, 0.0367, 0.6973], ["Sc", 0.5291, 0.5937, 0.5405], ["Sc", 0.2184, 0.1044, 0.7977], ["O", 0.9997, 0.4922, 0.5441], ["O", 0.7755, 0.496, 0.7454], ["Sc", 0.8483, 0.4882, 0.6876], ["Sc", 0.4248, 0.8308, 0.8247], ["O", 0.2209, 0.4224, 0.5708], ["O", 0.9174, 0.0715, 0.7432], ["Sc", 0.6908, 0.0634, 0.5569], ["O", 0.2094, 0.7031, 0.7287], ["O", 0.7803, 0.3283, 0.6638], ["Sc", 0.2859, 0.1389, 0.6974], ["O", 0.8207, 0.5317, 0.9396], ["Sc", 0.7333, 0.6531, 0.7647], ["O", 0.9618, 0.3742, 0.7158], ["Sc", 0.1968, 0.9365, 0.6126], ["Sc", 0.2515, 0.8629, 0.7512], ["Sc", 0.0596, 0.3303, 0.7651], ["O", 0.1307, 0.5789, 0.4816], ["O", 0.8009, 0.4108, 0.5816], ["O", 0.4268, 0.231, 0.7127], ["O", 0.4253, 0.7787, 0.9613], ["O", 0.5505, 0.087, 0.5187], ["Sc", 0.7744, 0.0014, 0.6463], ["O", 0.8845, 0.8041, 0.9734], ["Sc", 0.1997, 0.9801, 0.5034], ["Sc", 0.0983, 0.3293, 0.6786], ["O", 0.2974, 0.608, 0.803], ["Sc", 0.7127, 0.4397, 0.5255], ["O", 0.0323, 0.9087, 0.5903], ["O", 0.5625, 0.431, 0.5661], ["O", 0.9689, 0.1926, 0.667], ["O", 0.5932, 0.7303, 0.6237], ["Sc", 0.2081, 0.2384, 0.5621], ["O", 0.2278, 0.061, 0.8626], ["O", 0.1408, 0.6801, 0.9791], ["O", 0.4851, 0.9801, 0.8419], ["Sc", 0.17, 0.1549, 0.9149], ["O", 0.489, 0.4356, 0.6493], ["O", 0.62, 0.6857, 0.7138], ["O", 0.1497, 0.1014, 0.4652], ["O", 0.6289, 0.2129, 0.5911], ["Sc", 0.1597, 0.5816, 0.7681], ["O", 0.7937, 0.5694, 0.8233], ["O", 0.2717, 0.4365, 0.871], ["Sc", 0.2557, 0.7691, 0.9439], ["Sc", 0.7793, 0.4024, 0.8039], ["O", 0.5993, 0.9761, 0.7552], ["O", 0.3562, 0.3821, 0.9797], ["Sc", 0.2728, 0.684, 0.6723], ["O", 0.1591, 0.7995, 0.6484], ["O", 0.9189, 0.7247, 0.8801], ["Sc", 0.5348, 0.8487, 0.7166], ["Sc", 0.0296, 0.7988, 0.5418], ["O", 0.2632, 0.3071, 0.6578], ["O", 0.5299, 0.7667, 0.5421], ["Sc", 0.6229, 0.5809, 0.8496], ["Sc", 0.9911, 0.3266, 0.5211], ["O", 0.249, 0.5468, 0.6358], ["Sc", 0.7712, 0.9631, 0.7415], ["O", 0.0466, 0.694, 0.7976]]}, "definitions": "The barrier for holes is the channel's valence edge less the insulator's, and that for electrons is the insulator's conduction edge less the channel's. By our own rule, the glass's valence edge passes over one filled level for every 20 anions, which in oxides usually puts it 0.2 to 0.7 eV under the highest, and with nitrogen can put it further. Its conduction edge passes over up to as many empty levels that are spread over fewer than ten atoms.", "run_times": ["r²SCAN and HSE06 on the channel's crystal in our DFT code (8 atoms): 279 s on 16 vCPUs (AMD EPYC).", "melt, quench and vibrations of the glass with PET-MAD, 6 runs (105 atoms): 959 to 2,937 s each on 4 vCPUs (AMD EPYC, Intel Xeon).", "r²SCAN relaxation of the glass in our DFT code, 6 runs (105 atoms): 75 to 466 s each on 16 vCPUs (AMD EPYC, Intel Xeon).", "levels of the glass in our DFT code, once with HSE06 and twice with dielectric-dependent PBE0, 6 runs (105 atoms): 253 to 497 s each on 16 vCPUs (AMD EPYC).", "melt and quench of the insulator on the channel with PET-MAD, 10 runs (245 atoms): 587 to 1,402 s each on 16 vCPUs (AMD EPYC, Intel Xeon).", "r²SCAN relaxation of the stack in our DFT code, 10 runs (245 atoms): 255 to 1,276 s each on 16 vCPUs (AMD EPYC, Intel Xeon)."]}